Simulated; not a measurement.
{"formula": "K3AuO2", "space_group": "P4_2/mnm", "property": "spin–orbit splittings at the band edges", "method": {"name": "r²SCAN with spin–orbit coupling", "program": "dft", "known_error": "In our tests on 11 semiconductors with no atom heavier than tellurium, r²SCAN's split-off energies were typically 5% under the measured ones (in Carrier and Wei, arXiv:cond-mat/0403409), while its gaps are usually too narrow, and its spin splittings have had only one test against measurement (Sakano et al., arXiv:1205.3005)."}, "notes": ["The bands, and so the gap, were made self-consistent with spin–orbit coupling, with no atom moved.", "The crystal has an inversion, which with time reversal keeps every level twofold, so no band's spins are split.", "Coordinates of k are in the reciprocal axes of the conventional cell.", "The remaining notes are on the crystal's structure and ground state.", "In our tests on compounds of Rh, Ir, Pd, Pt or Au with oxygen or a halogen, the gap in r²SCAN was typically 30 to 50% narrower than HSE06's, which may itself be too wide.", "With spin–orbit coupling a gap in r²SCAN is usually too narrow, so it needn't be nearer the real one than the gap without."], "caution": "The crystal's structure or ground state is in some doubt; see the notes after the results.", "structure": {"cell": {"a": 6.26, "c": 6.83}, "sites": [["K", "2a", 0, 0, 0], ["K", "4d", 0, 0.5, 0.25], ["Au", "2b", 0, 0, 0.5], ["O", "4f", 0.2751, 0.2751, 0]], "relaxed_in": "r²SCAN", "starting_structure": "a calculated one from the Open Quantum Materials Database"}, "values": {"r²SCAN_gap_without_the_coupling_eV": 2.62, "r²SCAN_gap_with_the_coupling_eV": 2.48, "valence_top_at": "R", "conduction_bottom_at": "near k = (0.21, 0.21, 0)", "valence_spin_splitting_meV": 0, "valence_spin_splitting_coefficient_α_eV_Å": 0, "conduction_spin_splitting_meV": 0, "conduction_spin_splitting_coefficient_α_eV_Å": 0}, "ground_state": {"method": "r²SCAN", "program": "dft", "energy_above_hull_meV_per_atom": 12, "magnetic_order": "none"}, "notes_on_the_results": {"notes": ["Without the coupling, neither edge is a threefold level that lies clear of the other bands, so no split-off energy is given.", "The remaining notes are on the crystal's structure and ground state.", "The crystal lies 12 meV per atom above another structure of this formula, one built by analogy with a form of K₃CuO₂, in space group P4_12_12."]}, "run_times": {"this_property": ["r²SCAN+SOC single point with band energies (12 atoms, 36 k-points, with a search for the band edges over many further k-points): 10 s on 16 vCPUs (Intel Xeon)."]}}